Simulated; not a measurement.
{"formula": "Nb2Co3Ge", "space_group": "P6_3/mmc", "property": "Bader charges", "method": {"name": "r²SCAN, with Bader's analysis of the density", "program": "our DFT code", "known_error": "In our tests on over 100 crystals, our DFT code's and VASP's mean charges of an element differed by 0.01 e in the median, and by about 0.3 e at most, in perchlorates, where our DFT code's match a calculation with all the electrons."}, "notes": ["A Bader charge is not an oxidation state: in a salt it's usually smaller, and in an alloy it also counts how the atoms share the space.", "Our own script averages the atoms' charges, and gives any maximum of the density on a bond between two like atoms of a non-metal or metalloid to those atoms.", "Electrons between the atoms, as in an electride, count as an atom's unless the density has a maximum there.", "The remaining notes are on the crystal's structure and ground state.", "r²SCAN puts the magnetic metals Cr, Fe and Co too low in energy beside many of their compounds, so one that has been made can seem unstable, most of all where that element is among its competing phases.", "r²SCAN can give a metal moments that are too large, or that the real one lacks, and can choose the wrong order."], "structure": {"cell": {"a": 4.839, "c": 8.08}, "sites": [["Nb", "4f", "1/3", "2/3", 0.0694], ["Co", "6h", 0.8268, 0.6536, 0.25], ["Ge", "2a", 0, 0, 0]], "relaxed_in": "r²SCAN", "starting_structure": "a calculated one from the Materials Project"}, "values": {"mean_charges_e": {"Nb": 0.9, "Co": -0.36, "Ge": -0.72}, "mean_basin_volumes_Å3": {"Nb": 14.6, "Co": 12.4, "Ge": 15.6}}, "ground_state": {"method": "r²SCAN", "program": "our DFT code", "energy_above_hull_meV_per_atom": 53, "magnetic_order": "ferromagnetic"}, "run_times": {"this_property": ["Our DFT code, r²SCAN single point with Bader charges (12 atoms, 600 k-points, spin-polarised): 30 s on 16 vCPUs (AMD EPYC)."]}}